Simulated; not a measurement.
{"material": "Sn on Cd₂SeTe(001)", "family": "semiconductors under one contact", "design": {"semiconductor": "Cd2SeTe", "face": "(001)", "contact": "Sn"}, "name": "Sn on Cd₂SeTe(001)", "semiconductor": "Cd2SeTe", "semiconductor_face": "(001)", "contact": "Sn", "contact_structure": "white tin", "contact_space_group": "I4_1/amd", "spin": "none, so any magnetic order is left out", "terminating_element": null, "segregated_element": null, "method": "Periodic cells of alternating semiconductor and contact, each with two interfaces and its own orientation of the contact, which takes the strain. The learned potential PET-MAD chose each cell's endings and arrangement. Our DFT code then relaxed all but the semiconductor's middle in r²SCAN (PAW, 480 eV). A barrier joins r²SCAN's Fermi level to the bulk's HSE06 band edges through the electrostatic potential in that middle, with spin–orbit coupling in the valence edge. It and the interface energy are means of the cell's two interfaces. The interface energy is against the bulk semiconductor and the strained contact, whose strain energy is the learned potential's, at the chemical potentials given, which are in the middle of any range that is left free, and against the pure element for any added atoms. That with no reservoir has each cell at the potentials that favour it least, of those that the two crystals allow with the difference between the two mixed elements held as given. A relaxation has settled once its forces are under 0.12 eV/Å and the next step promises under 0.03 eV, or once they are under 0.35 eV/Å and two steps have gained under 0.03 eV.", "check_against_measurements": {"summary": "The calculated electron barriers were compared with 84 published values, for cleanly laid metals and a few silicides on 16 semiconductors, and their difference between two semiconductors under one contact was 0.42 eV off (root mean square), or 0.38 eV without two partly finished cases. Diamond, SiC, GaN and ZnO were then set aside, as their barriers had been 0.6 to 1.2 eV off in separate checks of changing the contact, and on the other eleven it was 0.30 eV off, against 0.58 eV for predicting none, with barriers that were 0.16 eV too low on average, and nearly 0.4 eV on ZnS, ZnTe and CdTe. The difference between two contacts on one III–V crystal was worse than predicting none, and so was that between two nitrides or other such compounds on Si or Ge. On Ge, counting a later comparison, six of the seven contacts that were calculated under 0.35 eV measure 0.49 to 0.60. The ordered alloys, InAs, GaSb, AlSb, AlP, BP, BAs, BeTe, CdSe, the polar faces of CdS, compound contacts on any of these but Si and Ge, hole barriers, interface energies and the effect of changing the face are unchecked.", "properties": {"electron barrier": {"bar": "missed, with an error in a change of 0.42 eV, against a bar of 0.40 and 1.50 for predicting no change, once two partly finished cases are counted", "least_change_taken_as_resolved": "0.45 eV"}}, "failed": {"a barrier's change between two contacts on one III–V crystal": "an error in a change of 0.22 eV, against a bar of 0.40 and 0.17 for predicting no change", "a barrier's change between two nitrides or other such compounds on Si or Ge": "an error in a change of 0.36 eV, against a bar of 0.40 and 0.26 for predicting no change"}}, "notes": ["every interface is clean and at 0 K; the search lets the outer 3 to 4 Å of each crystal mix, which for a reactive metal can take up most or all of the contact, as that may be only 11 Å thick", "the search is short and can miss the lowest arrangement, and the barriers have no image lowering or band bending", "the k-mesh is shifted to leave out the zone's centre, so states at a band's very edge aren't sampled; a negative barrier means that the Fermi level lies in the band, and its size is rough", "VASP supplied the band edges' small steps from the k-mesh to the true extrema, and the spin–orbit shift", "the two mixed elements' chemical potentials differ as the energies of formation of CdSe and CdTe do, or as nearly as the contact allows", "Cd₂SeTe is an ordered crystal, which stands for the alloy with equal parts", "a parent compound's calculated gap is 0.2 to 0.4 eV too narrow, so this crystal's is probably narrower than the real alloy's"], "caution": "Some of these results are doubtful; see the notes after them.", "electron_barrier_eV": -0.0, "hole_barrier_eV": 1.1, "hse06_band_gap_eV": 1.1, "interface_energy_J_per_m2": 0.41, "interface_energy_with_no_reservoir_J_per_m2": 0.61, "values_are": "means over the cells", "cells_without_a_result": 0, "barrier_standard_error_eV": 0.07, "barrier_standard_error_is": "from the 0.14 eV by which such a contact's cells usually scatter", "chemical_potentials_against_the_elements_eV": {"Cd": -0.55, "Se": -0.95, "Te": -0.55, "Sn": 0.0}, "cells": [{"contact_face": "(211)", "contact_strains_percent": [5.9, -6.2], "area_angstrom2": 81.0, "formula": "Cd32Se16Sn39Te20", "electron_barrier_eV": 0.1, "hole_barrier_eV": 1.0, "interface_energy_J_per_m2": 0.36, "rough_electron_barriers_at_the_semiconductors_upper_and_lower_faces_from_the_field_in_its_middle_eV": [0.15, 0.04], "k_mesh": [4, 4, 1], "largest_force_eV_per_angstrom": 0.075, "relaxation_settled": true, "thickest_mixed_layer_angstrom": 0.0, "contact_atoms": 39, "contact_atoms_over_3.6_angstrom_from_the_semiconductors": 31, "structure_from_the_learned_potential": {"lattice_angstrom": [[9.0, 0.0, 0.0], [0.0, 9.002, 0.0], [1.551, 3.154, 41.928]], "species": ["Sn", "Sn", "Sn", "Sn", "Sn", "Sn", "Sn", "Sn", "Sn", "Sn", "Sn", "Te", "Te", "Te", "Te", "Cd", "Cd", "Cd", "Cd", "Se", "Se", "Se", "Se", "Cd", "Cd", "Cd", "Cd", "Te", "Te", "Te", "Te", "Cd", "Cd", "Cd", "Cd", "Se", "Se", "Se", "Se", "Cd", "Cd", "Cd", "Cd", "Te", "Te", "Te", "Te", "Cd", "Cd", "Cd", "Cd", "Se", "Se", "Se", "Se", "Cd", "Cd", "Cd", "Cd", "Te", "Te", "Te", "Te", "Cd", "Cd", "Cd", "Cd", "Se", "Se", "Se", "Se", "Cd", "Cd", "Cd", "Cd", "Te", "Te", "Te", "Te", "Sn", "Sn", "Sn", "Sn", "Sn", "Sn", "Sn", "Sn", "Sn", "Sn", "Sn", "Sn", "Sn", "Sn", "Sn", "Sn", "Sn", "Sn", "Sn", "Sn", "Sn", "Sn", "Sn", "Sn", "Sn", "Sn", "Sn", "Sn"], "cartesian_positions_angstrom": [[5.296, 7.088, -15.725], [8.896, 4.37, -15.09], [2.885, 1.046, -14.773], [7.195, 1.924, -15.279], [1.111, 7.684, -15.092], [4.44, 4.345, -15.031], [5.579, 0.116, -13.553], [7.709, 6.785, -13.399], [2.175, 2.993, -12.641], [6.576, 3.837, -12.865], [2.534, 5.986, -12.849], [8.817, 2.26, -11.079], [4.477, 2.291, -10.961], [4.772, 6.683, -11.067], [0.324, 6.725, -10.936], [4.456, 8.916, -9.336], [9.022, 0.061, -9.286], [8.97, 4.427, -9.275], [4.464, 4.541, -9.227], [6.74, 8.997, -7.862], [6.744, 4.503, -7.802], [2.256, 0.0, -7.815], [2.214, 4.5, -7.796], [6.75, 6.751, -6.324], [6.75, 2.25, -6.324], [2.25, 6.751, -6.324], [2.25, 2.25, -6.324], [0.0, 6.751, -4.631], [0.0, 2.25, -4.631], [4.5, 6.751, -4.631], [4.5, 2.25, -4.631], [0.0, 0.0, -2.94], [0.0, 4.501, -2.94], [4.5, 0.0, -2.94], [4.5, 4.501, -2.94], [6.75, 9.002, -1.47], [6.75, 4.501, -1.47], [2.25, 0.0, -1.47], [2.25, 4.501, -1.47], [6.75, 6.751, 0.0], [6.75, 2.25, 0.0], [2.25, 6.751, 0.0], [2.25, 2.25, 0.0], [0.0, 6.751, 1.693], [0.0, 2.25, 1.693], [4.5, 6.751, 1.693], [4.5, 2.25, 1.693], [0.0, 0.0, 3.384], [0.0, 4.501, 3.384], [4.5, 0.0, 3.384], [4.5, 4.501, 3.384], [6.75, 9.002, 4.854], [6.75, 4.501, 4.854], [2.25, 0.0, 4.854], [2.25, 4.501, 4.854], [6.75, 6.751, 6.324], [6.75, 2.25, 6.324], [2.25, 6.751, 6.324], [2.25, 2.25, 6.324], [-0.001, 6.746, 8.034], [-0.0, 2.252, 8.015], [4.5, 6.742, 8.035], [4.501, 2.249, 8.017], [-0.005, 0.009, 9.695], [4.498, 0.005, 9.697], [9.014, 4.488, 9.711], [4.515, 4.485, 9.714], [6.747, 0.026, 11.192], [2.244, 0.031, 11.187], [2.262, 4.463, 11.195], [6.764, 4.46, 11.198], [6.813, 6.764, 12.592], [2.269, 6.77, 12.585], [6.744, 2.226, 12.731], [2.23, 2.229, 12.727], [4.534, 6.57, 14.284], [9.043, 6.51, 14.312], [4.483, 2.428, 14.458], [-0.014, 2.39, 14.479], [4.619, 8.952, 15.828], [9.13, 8.9, 15.832], [3.382, 4.877, 16.988], [7.87, 4.688, 17.197], [6.883, 8.719, 17.57], [1.077, 6.185, 18.475], [2.944, 2.414, 18.698], [2.389, 8.728, 17.605], [5.613, 6.178, 18.461], [7.423, 2.281, 18.89], [8.456, 7.884, 20.39], [2.665, 4.873, 20.585], [5.088, 1.715, 20.517], [7.246, 4.94, 20.697], [0.773, 1.705, 20.52], [4.03, 7.901, 20.371], [1.904, 8.607, 22.376], [5.019, 5.914, 22.491], [8.203, 2.665, 22.776], [0.618, 5.829, 22.546], [3.809, 2.939, 22.865], [6.564, 8.925, 22.533], [4.303, 9.488, 24.677], [7.44, 6.581, 24.46], [1.425, 3.546, 24.614], [3.679, 6.506, 25.205], [6.116, 3.711, 24.622], [0.267, 9.4, 24.798]]}, "structure_relaxed_in_r2scan": {"lattice_angstrom": [[9.0, 0.0, 0.0], [0.0, 9.002, 0.0], [1.551, 3.256, 41.988]], "species": ["Sn", "Sn", "Sn", "Sn", "Sn", "Sn", "Sn", "Sn", "Sn", "Sn", "Sn", "Te", "Te", "Te", "Te", "Cd", "Cd", "Cd", "Cd", "Se", "Se", "Se", "Se", "Cd", "Cd", "Cd", "Cd", "Te", "Te", "Te", "Te", "Cd", "Cd", "Cd", "Cd", "Se", "Se", "Se", "Se", "Cd", "Cd", "Cd", "Cd", "Te", "Te", "Te", "Te", "Cd", "Cd", "Cd", "Cd", "Se", "Se", "Se", "Se", "Cd", "Cd", "Cd", "Cd", "Te", "Te", "Te", "Te", "Cd", "Cd", "Cd", "Cd", "Se", "Se", "Se", "Se", "Cd", "Cd", "Cd", "Cd", "Te", "Te", "Te", "Te", "Sn", "Sn", "Sn", "Sn", "Sn", "Sn", "Sn", "Sn", "Sn", "Sn", "Sn", "Sn", "Sn", "Sn", "Sn", "Sn", "Sn", "Sn", "Sn", "Sn", "Sn", "Sn", "Sn", "Sn", "Sn", "Sn", "Sn", "Sn"], "cartesian_positions_angstrom": [[5.319, 7.061, -15.714], [8.945, 4.389, -15.005], [2.939, 1.058, -14.73], [7.159, 1.966, -15.27], [1.158, 7.714, -15.128], [4.394, 4.328, -15.066], [5.566, 0.092, -13.517], [7.786, 6.83, -13.437], [2.148, 3.015, -12.628], [6.529, 3.934, -12.89], [2.562, 6.014, -12.796], [8.774, 2.257, -11.077], [4.459, 2.278, -10.947], [4.785, 6.689, -10.991], [0.341, 6.711, -10.916], [4.429, 8.924, -9.312], [9.002, 0.06, -9.287], [8.963, 4.415, -9.272], [4.468, 4.519, -9.21], [6.73, 8.997, -7.835], [6.749, 4.499, -7.77], [2.229, 0.005, -7.789], [2.21, 4.496, -7.776], [6.75, 6.751, -6.324], [6.75, 2.25, -6.324], [2.25, 6.751, -6.324], [2.25, 2.25, -6.324], [0.0, 6.751, -4.631], [0.0, 2.25, -4.631], [4.5, 6.751, -4.631], [4.5, 2.25, -4.631], [0.0, 0.0, -2.94], [0.0, 4.501, -2.94], [4.5, 0.0, -2.94], [4.5, 4.501, -2.94], [6.75, 9.002, -1.47], [6.75, 4.501, -1.47], [2.25, 0.0, -1.47], [2.25, 4.501, -1.47], [6.75, 6.751, 0.0], [6.75, 2.25, 0.0], [2.25, 6.751, 0.0], [2.25, 2.25, 0.0], [0.0, 6.751, 1.693], [0.0, 2.25, 1.693], [4.5, 6.751, 1.693], [4.5, 2.25, 1.693], [0.0, 0.0, 3.384], [0.0, 4.501, 3.384], [4.5, 0.0, 3.384], [4.5, 4.501, 3.384], [6.75, 9.002, 4.854], [6.75, 4.501, 4.854], [2.25, 0.0, 4.854], [2.25, 4.501, 4.854], [6.75, 6.751, 6.324], [6.75, 2.25, 6.324], [2.25, 6.751, 6.324], [2.25, 2.25, 6.324], [0.002, 6.744, 8.02], [0.003, 2.249, 8.001], [4.502, 6.739, 8.021], [4.503, 2.246, 8.003], [0.007, 0.006, 9.697], [4.511, 0.001, 9.699], [9.025, 4.484, 9.712], [4.524, 4.481, 9.717], [6.762, 0.023, 11.163], [2.259, 0.025, 11.157], [2.273, 4.461, 11.167], [6.778, 4.46, 11.167], [6.847, 6.762, 12.57], [2.295, 6.768, 12.567], [6.771, 2.226, 12.698], [2.248, 2.224, 12.694], [4.569, 6.553, 14.242], [9.075, 6.488, 14.276], [4.504, 2.437, 14.396], [0.008, 2.382, 14.426], [4.63, 8.953, 15.752], [9.139, 8.887, 15.761], [3.371, 4.852, 16.991], [7.878, 4.639, 17.35], [6.889, 8.688, 17.48], [1.099, 6.231, 18.491], [2.93, 2.376, 18.657], [2.398, 8.724, 17.502], [5.583, 6.222, 18.466], [7.429, 2.174, 18.94], [8.473, 7.875, 20.451], [2.647, 4.83, 20.636], [5.052, 1.786, 20.558], [7.197, 4.906, 20.69], [0.799, 1.722, 20.582], [4.071, 7.894, 20.489], [1.895, 8.608, 22.392], [5.045, 5.912, 22.507], [8.17, 2.632, 22.881], [0.568, 5.815, 22.473], [3.754, 2.972, 22.929], [6.493, 8.95, 22.494], [4.324, 9.561, 24.723], [7.405, 6.6, 24.445], [1.362, 3.612, 24.687], [3.632, 6.528, 25.262], [6.051, 3.731, 24.677], [0.259, 9.336, 24.848]]}}, {"contact_face": "(110)", "contact_strains_percent": [7.0, -4.8], "area_angstrom2": 81.0, "formula": "Cd32Se16Sn44Te20", "electron_barrier_eV": -0.0, "hole_barrier_eV": 1.1, "interface_energy_J_per_m2": 0.38, "rough_electron_barriers_at_the_semiconductors_upper_and_lower_faces_from_the_field_in_its_middle_eV": [0.08, -0.08], "k_mesh": [4, 4, 1], "largest_force_eV_per_angstrom": 0.081, "relaxation_settled": true, "thickest_mixed_layer_angstrom": 0.0, "contact_atoms": 44, "contact_atoms_over_3.6_angstrom_from_the_semiconductors": 36, "structure_from_the_learned_potential": {"lattice_angstrom": [[9.0, 0.0, 0.0], [0.0, 9.002, 0.0], [-5.272, 0.448, 43.654]], "species": ["Sn", "Sn", "Sn", "Sn", "Sn", "Sn", "Sn", "Sn", "Sn", "Sn", "Te", "Te", "Te", "Te", "Cd", "Cd", "Cd", "Cd", "Se", "Se", "Se", "Se", "Cd", "Cd", "Cd", "Cd", "Te", "Te", "Te", "Te", "Cd", "Cd", "Cd", "Cd", "Se", "Se", "Se", "Se", "Cd", "Cd", "Cd", "Cd", "Te", "Te", "Te", "Te", "Cd", "Cd", "Cd", "Cd", "Se", "Se", "Se", "Se", "Cd", "Cd", "Cd", "Cd", "Te", "Te", "Te", "Te", "Cd", "Cd", "Cd", "Cd", "Se", "Se", "Se", "Se", "Cd", "Cd", "Cd", "Cd", "Te", "Te", "Te", "Te", "Sn", "Sn", "Sn", "Sn", "Sn", "Sn", "Sn", "Sn", "Sn", "Sn", "Sn", "Sn", "Sn", "Sn", "Sn", "Sn", "Sn", "Sn", "Sn", "Sn", "Sn", "Sn", "Sn", "Sn", "Sn", "Sn", "Sn", "Sn", "Sn", "Sn", "Sn", "Sn", "Sn", "Sn"], "cartesian_positions_angstrom": [[8.565, 4.112, -15.096], [6.532, 7.247, -15.022], [1.957, 6.15, -15.056], [0.402, 1.023, -15.192], [5.042, 0.802, -14.888], [3.863, 3.866, -14.798], [6.001, 5.138, -13.124], [7.053, 2.326, -12.89], [2.519, 1.713, -12.907], [2.135, 7.699, -12.574], [8.75, 6.883, -11.173], [4.41, 6.676, -11.051], [0.225, 2.334, -10.932], [4.673, 2.167, -10.878], [0.014, 4.721, -9.358], [4.43, 4.465, -9.223], [8.995, -0.018, -9.305], [4.546, 8.906, -9.219], [6.784, 8.993, -7.792], [6.754, 4.52, -7.858], [2.251, -0.017, -7.831], [2.194, 4.508, -7.801], [6.75, 6.751, -6.324], [6.75, 2.25, -6.324], [2.25, 6.751, -6.324], [2.25, 2.25, -6.324], [0.0, 6.751, -4.631], [0.0, 2.25, -4.631], [4.5, 6.751, -4.631], [4.5, 2.25, -4.631], [0.0, 0.0, -2.94], [0.0, 4.501, -2.94], [4.5, 0.0, -2.94], [4.5, 4.501, -2.94], [6.75, 9.002, -1.47], [6.75, 4.501, -1.47], [2.25, 0.0, -1.47], [2.25, 4.501, -1.47], [6.75, 6.751, 0.0], [6.75, 2.25, 0.0], [2.25, 6.751, 0.0], [2.25, 2.25, 0.0], [0.0, 6.751, 1.693], [0.0, 2.25, 1.693], [4.5, 6.751, 1.693], [4.5, 2.25, 1.693], [0.0, 0.0, 3.384], [0.0, 4.501, 3.384], [4.5, 0.0, 3.384], [4.5, 4.501, 3.384], [6.75, 9.002, 4.854], [6.75, 4.501, 4.854], [2.25, 0.0, 4.854], [2.25, 4.501, 4.854], [6.75, 6.751, 6.324], [6.75, 2.25, 6.324], [2.25, 6.751, 6.324], [2.25, 2.25, 6.324], [0.002, 6.737, 8.035], [0.002, 2.257, 8.014], [4.497, 6.734, 8.039], [4.496, 2.258, 8.017], [8.968, 0.008, 9.68], [4.524, 0.006, 9.682], [0.046, 4.484, 9.72], [4.45, 4.482, 9.73], [6.752, 4.455, 11.142], [2.244, 0.031, 11.146], [6.749, 0.022, 11.203], [2.243, 4.482, 11.287], [6.762, 6.718, 12.569], [2.271, 6.856, 12.655], [6.782, 2.273, 12.68], [2.292, 2.172, 12.719], [4.533, 6.559, 14.311], [8.985, 6.558, 14.319], [4.538, 2.332, 14.476], [0.006, 2.289, 14.502], [8.143, 8.859, 15.784], [5.196, 8.883, 15.829], [7.468, 4.339, 16.562], [2.944, 4.324, 16.651], [3.784, 8.187, 18.367], [5.178, 5.396, 18.327], [0.642, 5.385, 18.329], [2.432, 1.965, 18.427], [8.494, 8.161, 18.599], [6.948, 2.134, 18.529], [7.53, 4.59, 20.272], [4.71, 1.526, 20.32], [6.137, 7.643, 20.332], [3.016, 4.498, 20.164], [0.258, 1.57, 20.349], [1.784, 7.521, 20.543], [1.237, 3.591, 22.482], [7.529, 0.444, 22.582], [-0.083, 6.391, 22.576], [5.895, 3.378, 22.536], [3.018, 0.436, 22.658], [4.403, 6.289, 22.463], [6.722, 5.858, 24.508], [3.496, 2.98, 24.332], [5.299, -0.32, 24.442], [2.265, 6.009, 24.576], [8.191, 2.868, 24.588], [0.736, -0.179, 24.58], [0.775, 4.712, 26.809], [6.599, 1.271, 26.646], [7.994, 7.43, 26.749], [5.342, 3.999, 26.49], [1.806, 1.818, 26.607], [3.584, 7.803, 26.825]]}, "structure_relaxed_in_r2scan": {"lattice_angstrom": [[9.0, 0.0, 0.0], [0.0, 9.002, 0.0], [-5.402, 0.485, 43.677]], "species": ["Sn", "Sn", "Sn", "Sn", "Sn", "Sn", "Sn", "Sn", "Sn", "Sn", "Te", "Te", "Te", "Te", "Cd", "Cd", "Cd", "Cd", "Se", "Se", "Se", "Se", "Cd", "Cd", "Cd", "Cd", "Te", "Te", "Te", "Te", "Cd", "Cd", "Cd", "Cd", "Se", "Se", "Se", "Se", "Cd", "Cd", "Cd", "Cd", "Te", "Te", "Te", "Te", "Cd", "Cd", "Cd", "Cd", "Se", "Se", "Se", "Se", "Cd", "Cd", "Cd", "Cd", "Te", "Te", "Te", "Te", "Cd", "Cd", "Cd", "Cd", "Se", "Se", "Se", "Se", "Cd", "Cd", "Cd", "Cd", "Te", "Te", "Te", "Te", "Sn", "Sn", "Sn", "Sn", "Sn", "Sn", "Sn", "Sn", "Sn", "Sn", "Sn", "Sn", "Sn", "Sn", "Sn", "Sn", "Sn", "Sn", "Sn", "Sn", "Sn", "Sn", "Sn", "Sn", "Sn", "Sn", "Sn", "Sn", "Sn", "Sn", "Sn", "Sn", "Sn", "Sn"], "cartesian_positions_angstrom": [[8.58, 4.096, -15.077], [6.583, 7.305, -14.989], [1.976, 6.079, -15.034], [0.475, 1.047, -15.251], [5.123, 0.823, -14.787], [3.832, 3.806, -14.795], [5.927, 5.192, -13.165], [6.95, 2.439, -12.83], [2.538, 1.616, -12.958], [2.127, 7.641, -12.562], [8.741, 6.877, -11.133], [4.406, 6.674, -11.012], [0.221, 2.335, -10.954], [4.628, 2.178, -10.829], [0.013, 4.693, -9.358], [4.42, 4.466, -9.197], [8.997, 0.002, -9.313], [4.557, 8.916, -9.194], [6.796, 8.995, -7.764], [6.755, 4.52, -7.833], [2.251, -0.015, -7.808], [2.183, 4.512, -7.769], [6.75, 6.751, -6.324], [6.75, 2.25, -6.324], [2.25, 6.751, -6.324], [2.25, 2.25, -6.324], [0.0, 6.751, -4.631], [0.0, 2.25, -4.631], [4.5, 6.751, -4.631], [4.5, 2.25, -4.631], [0.0, 0.0, -2.94], [0.0, 4.501, -2.94], [4.5, 0.0, -2.94], [4.5, 4.501, -2.94], [6.75, 9.002, -1.47], [6.75, 4.501, -1.47], [2.25, 0.0, -1.47], [2.25, 4.501, -1.47], [6.75, 6.751, 0.0], [6.75, 2.25, 0.0], [2.25, 6.751, 0.0], [2.25, 2.25, 0.0], [0.0, 6.751, 1.693], [0.0, 2.25, 1.693], [4.5, 6.751, 1.693], [4.5, 2.25, 1.693], [0.0, 0.0, 3.384], [0.0, 4.501, 3.384], [4.5, 0.0, 3.384], [4.5, 4.501, 3.384], [6.75, 9.002, 4.854], [6.75, 4.501, 4.854], [2.25, 0.0, 4.854], [2.25, 4.501, 4.854], [6.75, 6.751, 6.324], [6.75, 2.25, 6.324], [2.25, 6.751, 6.324], [2.25, 2.25, 6.324], [0.005, 6.737, 8.023], [0.005, 2.26, 8.002], [4.5, 6.735, 8.029], [4.499, 2.257, 8.005], [8.974, 0.008, 9.686], [4.546, 0.007, 9.693], [0.065, 4.486, 9.732], [4.457, 4.481, 9.74], [6.768, 4.459, 11.112], [2.258, 0.04, 11.111], [6.767, 0.026, 11.186], [2.259, 4.484, 11.274], [6.788, 6.715, 12.558], [2.298, 6.873, 12.631], [6.812, 2.283, 12.669], [2.309, 2.163, 12.712], [4.559, 6.598, 14.281], [9.025, 6.547, 14.28], [4.567, 2.362, 14.425], [0.033, 2.296, 14.474], [8.19, 8.853, 15.737], [5.225, 8.929, 15.793], [7.464, 4.344, 16.6], [2.912, 4.366, 16.676], [3.752, 8.191, 18.275], [5.182, 5.498, 18.265], [0.639, 5.435, 18.356], [2.527, 2.011, 18.473], [8.47, 8.182, 18.582], [7.06, 2.205, 18.631], [7.512, 4.624, 20.299], [4.796, 1.424, 20.333], [6.093, 7.603, 20.323], [3.068, 4.512, 20.18], [0.359, 1.501, 20.372], [1.754, 7.594, 20.561], [1.131, 3.649, 22.419], [7.593, 0.385, 22.64], [-0.105, 6.436, 22.57], [5.83, 3.384, 22.511], [3.034, 0.447, 22.735], [4.439, 6.146, 22.506], [6.74, 5.79, 24.531], [3.432, 2.987, 24.277], [5.323, -0.391, 24.41], [2.212, 6.03, 24.603], [8.141, 2.82, 24.559], [0.775, -0.212, 24.619], [0.645, 4.673, 26.783], [6.577, 1.216, 26.64], [7.951, 7.378, 26.768], [5.238, 3.934, 26.504], [1.694, 1.84, 26.637], [3.525, 7.843, 26.868]]}}, {"contact_face": "(211)", "contact_strains_percent": [6.5, -6.7], "area_angstrom2": 81.0, "formula": "Cd32Se16Sn38Te20", "electron_barrier_eV": -0.14, "hole_barrier_eV": 1.23, "interface_energy_J_per_m2": 0.39, "k_mesh": [4, 2, 1], "largest_force_eV_per_angstrom": 0.091, "relaxation_settled": true, "thickest_mixed_layer_angstrom": 0.0, "contact_atoms": 38, "contact_atoms_over_3.6_angstrom_from_the_semiconductors": 30, "structure_from_the_learned_potential": {"lattice_angstrom": [[-4.5, 4.501, 0.0], [-9.0, -9.002, 0.0], [1.418, 3.162, 41.688]], "species": ["Sn", "Sn", "Sn", "Sn", "Sn", "Sn", "Sn", "Sn", "Sn", "Sn", "Te", "Te", "Te", "Te", "Cd", "Cd", "Cd", "Cd", "Se", "Se", "Se", "Se", "Cd", "Cd", "Cd", "Cd", "Te", "Te", "Te", "Te", "Cd", "Cd", "Cd", "Cd", "Se", "Se", "Se", "Se", "Cd", "Cd", "Cd", "Cd", "Te", "Te", "Te", "Te", "Cd", "Cd", "Cd", "Cd", "Se", "Se", "Se", "Se", "Cd", "Cd", "Cd", "Cd", "Te", "Te", "Te", "Te", "Cd", "Cd", "Cd", "Cd", "Se", "Se", "Se", "Se", "Cd", "Cd", "Cd", "Cd", "Te", "Te", "Te", "Te", "Sn", "Sn", "Sn", "Sn", "Sn", "Sn", "Sn", "Sn", "Sn", "Sn", "Sn", "Sn", "Sn", "Sn", "Sn", "Sn", "Sn", "Sn", "Sn", "Sn", "Sn", "Sn", "Sn", "Sn", "Sn", "Sn", "Sn", "Sn"], "cartesian_positions_angstrom": [[-4.327, -2.177, -15.374], [-2.2, 2.104, -15.25], [-8.67, -3.503, -15.069], [-6.682, -5.625, -15.104], [-4.389, 4.194, -14.953], [-6.602, 0.451, -14.71], [-6.536, -2.131, -13.264], [-10.93, -3.255, -13.098], [-2.002, -1.763, -12.718], [-2.13, 1.196, -12.506], [-8.864, -6.741, -11.084], [-8.926, -2.226, -11.122], [-4.445, -2.236, -11.029], [-4.336, 2.288, -10.831], [-9.015, -4.43, -9.362], [-9.068, -0.038, -9.324], [-8.95, -8.834, -9.196], [-4.557, -0.064, -9.22], [-11.199, -4.493, -7.801], [-6.786, -4.503, -7.84], [-6.814, -0.007, -7.823], [-2.248, -0.001, -7.825], [-2.25, 2.25, -6.324], [-11.251, -2.25, -6.324], [-6.75, -2.25, -6.324], [-6.75, 2.25, -6.324], [-9.0, -6.751, -4.631], [-9.0, -2.25, -4.631], [-4.5, -2.25, -4.631], [-4.5, 2.25, -4.631], [-9.0, -4.501, -2.94], [-4.5, -4.501, -2.94], [-4.5, 0.0, -2.94], [0.0, 0.0, -2.94], [-11.251, -4.501, -1.47], [-6.75, -4.501, -1.47], [-6.75, 0.0, -1.47], [-2.25, 0.0, -1.47], [-2.25, 2.25, 0.0], [-11.251, -2.25, 0.0], [-6.75, -2.25, 0.0], [-6.75, 2.25, 0.0], [-9.0, -6.751, 1.693], [-9.0, -2.25, 1.693], [-4.5, -2.25, 1.693], [-4.5, 2.25, 1.693], [-9.0, -4.501, 3.384], [-4.5, -4.501, 3.384], [-4.5, 0.0, 3.384], [0.0, 0.0, 3.384], [-11.251, -4.501, 4.854], [-6.75, -4.501, 4.854], [-6.75, 0.0, 4.854], [-2.25, 0.0, 4.854], [-2.25, 2.25, 6.324], [-11.251, -2.25, 6.324], [-6.75, -2.25, 6.324], [-6.75, 2.25, 6.324], [-9.0, -6.759, 8.03], [-9.001, -2.25, 8.028], [-4.499, -2.25, 8.02], [-4.5, 2.23, 8.036], [-4.47, -4.492, 9.694], [-8.981, -4.505, 9.698], [-4.523, -0.019, 9.718], [-13.489, -4.512, 9.698], [-2.251, -0.07, 11.189], [-6.723, -4.458, 11.184], [-11.233, -4.502, 11.196], [-6.758, -0.047, 11.239], [-11.264, -6.811, 12.582], [-11.07, -2.21, 12.591], [-6.776, 2.188, 12.693], [-6.739, -2.287, 12.763], [-4.455, 2.266, 14.376], [-8.942, -6.638, 14.226], [-4.48, -2.134, 14.47], [-9.01, -2.11, 14.512], [-9.948, -4.416, 15.973], [-12.927, -4.336, 16.066], [-5.593, -4.005, 16.494], [-4.222, 0.181, 16.602], [-1.644, 0.112, 18.114], [-5.858, -1.672, 18.374], [-11.387, -2.307, 18.356], [-3.414, -4.191, 18.434], [-8.853, -4.444, 18.691], [-4.119, 2.428, 18.696], [-9.577, -1.113, 20.362], [-9.441, -7.068, 20.182], [-4.33, -0.038, 20.367], [-11.555, -4.698, 20.335], [-2.279, -2.205, 20.29], [-7.05, -3.124, 20.693], [-4.18, -3.538, 22.453], [-8.257, -5.205, 22.555], [-4.542, 3.088, 22.518], [-10.528, -2.905, 22.608], [-2.236, 0.874, 22.512], [-6.164, -0.836, 22.608], [-3.66, -1.192, 24.45], [-8.103, -2.298, 24.504], [-12.374, -4.233, 24.916], [-6.018, -4.618, 24.65], [-9.961, -6.372, 24.807], [-5.782, 1.401, 24.758]]}, "structure_relaxed_in_r2scan": {"lattice_angstrom": [[-4.5, 4.501, 0.0], [-9.0, -9.002, 0.0], [1.427, 3.082, 41.635]], "species": ["Sn", "Sn", "Sn", "Sn", "Sn", "Sn", "Sn", "Sn", "Sn", "Sn", "Te", "Te", "Te", "Te", "Cd", "Cd", "Cd", "Cd", "Se", "Se", "Se", "Se", "Cd", "Cd", "Cd", "Cd", "Te", "Te", "Te", "Te", "Cd", "Cd", "Cd", "Cd", "Se", "Se", "Se", "Se", "Cd", "Cd", "Cd", "Cd", "Te", "Te", "Te", "Te", "Cd", "Cd", "Cd", "Cd", "Se", "Se", "Se", "Se", "Cd", "Cd", "Cd", "Cd", "Te", "Te", "Te", "Te", "Cd", "Cd", "Cd", "Cd", "Se", "Se", "Se", "Se", "Cd", "Cd", "Cd", "Cd", "Te", "Te", "Te", "Te", "Sn", "Sn", "Sn", "Sn", "Sn", "Sn", "Sn", "Sn", "Sn", "Sn", "Sn", "Sn", "Sn", "Sn", "Sn", "Sn", "Sn", "Sn", "Sn", "Sn", "Sn", "Sn", "Sn", "Sn", "Sn", "Sn", "Sn", "Sn"], "cartesian_positions_angstrom": [[-4.325, -2.04, -15.297], [-2.232, 2.118, -15.195], [-8.572, -3.551, -14.986], [-6.564, -5.614, -15.052], [-4.457, 4.22, -14.922], [-6.661, 0.424, -14.784], [-6.506, -2.117, -13.238], [-10.833, -3.28, -13.148], [-2.012, -1.763, -12.754], [-2.094, 1.205, -12.465], [-8.845, -6.747, -11.046], [-8.943, -2.242, -11.088], [-4.434, -2.249, -10.984], [-4.344, 2.26, -10.84], [-9.042, -4.443, -9.352], [-9.097, -0.045, -9.318], [-8.95, -8.854, -9.199], [-4.574, -0.068, -9.21], [-11.212, -4.496, -7.768], [-6.806, -4.505, -7.809], [-6.83, -0.008, -7.796], [-2.25, -0.003, -7.804], [-2.25, 2.25, -6.324], [-11.251, -2.25, -6.324], [-6.75, -2.25, -6.324], [-6.75, 2.25, -6.324], [-9.0, -6.751, -4.631], [-9.0, -2.25, -4.631], [-4.5, -2.25, -4.631], [-4.5, 2.25, -4.631], [-9.0, -4.501, -2.94], [-4.5, -4.501, -2.94], [-4.5, 0.0, -2.94], [0.0, 0.0, -2.94], [-11.251, -4.501, -1.47], [-6.75, -4.501, -1.47], [-6.75, 0.0, -1.47], [-2.25, 0.0, -1.47], [-2.25, 2.25, 0.0], [-11.251, -2.25, 0.0], [-6.75, -2.25, 0.0], [-6.75, 2.25, 0.0], [-9.0, -6.751, 1.693], [-9.0, -2.25, 1.693], [-4.5, -2.25, 1.693], [-4.5, 2.25, 1.693], [-9.0, -4.501, 3.384], [-4.5, -4.501, 3.384], [-4.5, 0.0, 3.384], [0.0, 0.0, 3.384], [-11.251, -4.501, 4.854], [-6.75, -4.501, 4.854], [-6.75, 0.0, 4.854], [-2.25, 0.0, 4.854], [-2.25, 2.25, 6.324], [-11.251, -2.25, 6.324], [-6.75, -2.25, 6.324], [-6.75, 2.25, 6.324], [-9.001, -6.764, 8.021], [-8.999, -2.251, 8.017], [-4.498, -2.253, 8.008], [-4.499, 2.23, 8.027], [-4.462, -4.493, 9.71], [-9.003, -4.508, 9.711], [-4.524, -0.023, 9.733], [-13.494, -4.514, 9.722], [-2.259, -0.093, 11.176], [-6.729, -4.464, 11.146], [-11.243, -4.508, 11.191], [-6.754, -0.058, 11.227], [-11.31, -6.835, 12.582], [-11.067, -2.201, 12.584], [-6.769, 2.165, 12.718], [-6.738, -2.314, 12.761], [-4.462, 2.307, 14.389], [-8.963, -6.658, 14.184], [-4.489, -2.167, 14.456], [-9.008, -2.114, 14.481], [-9.888, -4.435, 15.917], [-12.865, -4.266, 16.127], [-5.616, -3.961, 16.551], [-4.176, 0.186, 16.591], [-1.63, 0.102, 18.184], [-5.885, -1.626, 18.278], [-11.428, -2.24, 18.343], [-3.406, -4.141, 18.405], [-8.976, -4.4, 18.7], [-4.094, 2.415, 18.667], [-9.561, -1.1, 20.372], [-9.407, -7.064, 20.229], [-4.332, -0.067, 20.352], [-11.584, -4.689, 20.354], [-2.238, -2.271, 20.377], [-7.006, -3.1, 20.585], [-4.228, -3.464, 22.439], [-8.293, -5.051, 22.511], [-4.519, 3.134, 22.516], [-10.515, -2.792, 22.652], [-2.242, 0.84, 22.475], [-6.2, -0.874, 22.575], [-3.509, -1.248, 24.466], [-8.157, -2.302, 24.556], [-12.411, -4.207, 24.878], [-6.073, -4.61, 24.626], [-10.026, -6.362, 24.757], [-5.698, 1.251, 24.696]]}}, {"contact_face": "(110)", "contact_strains_percent": [-0.1, -4.4], "area_angstrom2": 101.3, "formula": "Cd41Se20Sn56Te25", "electron_barrier_eV": 0.03, "hole_barrier_eV": 1.07, "interface_energy_J_per_m2": 0.49, "k_mesh": [4, 2, 1], "largest_force_eV_per_angstrom": 0.076, "relaxation_settled": true, "thickest_mixed_layer_angstrom": 0.0, "contact_atoms": 56, "contact_atoms_over_3.6_angstrom_from_the_semiconductors": 46, "structure_from_the_learned_potential": {"lattice_angstrom": [[4.5, 4.501, 0.0], [-13.501, 9.002, 0.0], [-4.187, 5.09, 43.891]], "species": ["Sn", "Sn", "Sn", "Sn", "Sn", "Sn", "Sn", "Sn", "Sn", "Sn", "Sn", "Sn", "Te", "Te", "Te", "Te", "Te", "Cd", "Cd", "Cd", "Cd", "Cd", "Se", "Se", "Se", "Se", "Se", "Cd", "Cd", "Cd", "Cd", "Cd", "Te", "Te", "Te", "Te", "Te", "Cd", "Cd", "Cd", "Cd", "Cd", "Se", "Se", "Se", "Se", "Se", "Cd", "Cd", "Cd", "Cd", "Cd", "Te", "Te", "Te", "Te", "Te", "Cd", "Cd", "Cd", "Cd", "Cd", "Se", "Se", "Se", "Se", "Se", "Cd", "Cd", "Cd", "Cd", "Cd", "Te", "Te", "Te", "Te", "Te", "Cd", "Cd", "Cd", "Cd", "Cd", "Se", "Se", "Se", "Se", "Se", "Cd", "Cd", "Cd", "Cd", "Cd", "Te", "Te", "Te", "Te", "Te", "Cd", "Sn", "Sn", "Sn", "Sn", "Sn", "Sn", "Sn", "Sn", "Sn", "Sn", "Sn", "Sn", "Sn", "Sn", "Sn", "Sn", "Sn", "Sn", "Sn", "Sn", "Sn", "Sn", "Sn", "Sn", "Sn", "Sn", "Sn", "Sn", "Sn", "Sn", "Sn", "Sn", "Sn", "Sn", "Sn", "Sn", "Sn", "Sn", "Sn", "Sn", "Sn", "Sn", "Sn", "Sn"], "cartesian_positions_angstrom": [[-6.502, 7.865, -14.924], [-4.584, 3.934, -14.923], [-8.82, 10.18, -15.241], [1.718, 4.241, -14.769], [-2.54, 6.058, -15.094], [-0.93, 2.171, -14.94], [-11.184, 8.609, -14.394], [-4.352, 10.09, -15.105], [-6.735, 10.521, -12.933], [-11.521, 11.063, -12.759], [-2.13, 7.506, -12.55], [-6.687, 6.003, -12.594], [-9.106, 11.316, -11.063], [0.237, 6.745, -11.145], [-0.297, 2.266, -11.072], [-8.95, 6.79, -10.927], [-4.44, 6.722, -10.816], [-0.0, 4.522, -9.376], [-0.041, 0.101, -9.3], [-9.034, 9.13, -9.271], [-4.426, 4.315, -9.246], [-4.513, 9.06, -9.186], [-11.288, 8.996, -7.836], [-6.712, 4.492, -7.816], [-6.789, 9.018, -7.805], [2.216, 4.5, -7.827], [-2.197, 4.494, -7.802], [-6.75, 11.252, -6.324], [-2.25, 6.751, -6.324], [-6.75, 6.751, -6.324], [-11.251, 11.252, -6.324], [-2.25, 2.25, -6.324], [-9.0, 6.751, -4.631], [0.0, 6.751, -4.631], [-4.5, 6.751, -4.631], [-9.0, 11.252, -4.631], [0.0, 2.25, -4.631], [-9.0, 9.002, -2.94], [-4.5, 4.501, -2.94], [-4.5, 9.002, -2.94], [0.0, 0.0, -2.94], [0.0, 4.501, -2.94], [-11.251, 9.002, -1.47], [-6.75, 4.501, -1.47], [-6.75, 9.002, -1.47], [2.25, 4.501, -1.47], [-2.25, 4.501, -1.47], [-6.75, 11.252, 0.0], [-2.25, 6.751, 0.0], [-6.75, 6.751, 0.0], [-11.251, 11.252, 0.0], [-2.25, 2.25, 0.0], [-9.0, 6.751, 1.693], [0.0, 6.751, 1.693], [-4.5, 6.751, 1.693], [-9.0, 11.252, 1.693], [0.0, 2.25, 1.693], [-9.0, 9.002, 3.384], [-4.5, 4.501, 3.384], [-4.5, 9.002, 3.384], [0.0, 0.0, 3.384], [0.0, 4.501, 3.384], [-11.251, 9.002, 4.854], [-6.75, 4.501, 4.854], [-6.75, 9.002, 4.854], [2.25, 4.501, 4.854], [-2.25, 4.501, 4.854], [-6.75, 11.252, 6.324], [-2.25, 6.751, 6.324], [-6.75, 6.751, 6.324], [-11.251, 11.252, 6.324], [-2.25, 2.25, 6.324], [-9.004, 6.753, 8.024], [0.004, 6.756, 8.032], [-4.496, 6.759, 8.025], [-9.004, 11.231, 8.024], [0.0, 2.231, 8.031], [-13.487, 8.974, 9.698], [-9.024, 8.99, 9.715], [-4.47, 9.007, 9.709], [-0.007, 4.493, 9.691], [-4.474, 4.513, 9.709], [-6.754, 9.013, 11.169], [-6.724, 4.543, 11.194], [2.256, 4.449, 11.184], [-2.231, 4.511, 11.208], [-11.268, 8.963, 11.24], [-6.772, 6.796, 12.666], [-2.214, 6.797, 12.656], [-6.734, 11.197, 12.698], [-2.272, 2.218, 12.597], [-11.244, 11.228, 12.667], [-4.468, 6.926, 14.37], [-8.993, 6.746, 14.421], [0.05, 6.679, 14.372], [-9.028, 11.086, 14.44], [-0.044, 2.252, 14.392], [-3.972, 4.576, 15.814], [-3.096, 9.117, 16.058], [-0.825, 4.424, 16.407], [4.205, 4.434, 16.125], [-8.836, 8.892, 16.681], [-11.508, 8.837, 17.909], [-2.648, 6.503, 18.259], [1.777, 4.608, 17.789], [-4.879, 8.993, 18.422], [-7.006, 6.949, 18.27], [-4.923, 4.22, 18.516], [-1.187, 2.425, 18.678], [-8.491, 11.001, 18.79], [-8.529, 8.405, 20.426], [-6.11, 10.803, 20.518], [2.861, 3.341, 20.231], [-0.957, 5.088, 20.392], [-4.725, 6.626, 20.597], [0.886, 1.168, 20.326], [-3.389, 2.713, 20.528], [-2.665, 9.086, 20.527], [1.99, 5.04, 22.549], [-0.46, 2.928, 22.588], [-4.266, 4.454, 22.781], [-3.72, 10.634, 22.892], [-7.758, 12.479, 22.413], [-2.118, 6.815, 22.565], [-6.178, 8.51, 22.534], [-9.78, 10.077, 22.686], [-7.545, 9.863, 24.817], [-10.016, 7.648, 24.705], [4.288, 4.774, 24.659], [0.188, 6.425, 24.614], [-3.721, 8.098, 24.753], [1.934, 2.558, 24.534], [-2.026, 4.309, 24.817], [-5.865, 5.905, 24.857], [2.772, 6.399, 26.618], [0.542, 3.963, 26.746], [-3.402, 5.661, 27.134], [-7.298, 7.65, 26.82], [-11.246, 9.134, 27.041], [-1.229, 7.987, 26.81], [-4.757, 9.793, 27.107], [-9.173, 11.422, 26.845]]}, "structure_relaxed_in_r2scan": {"lattice_angstrom": [[4.5, 4.501, 0.0], [-13.501, 9.002, 0.0], [-4.203, 5.114, 43.815]], "species": ["Sn", "Sn", "Sn", "Sn", "Sn", "Sn", "Sn", "Sn", "Sn", "Sn", "Sn", "Sn", "Te", "Te", "Te", "Te", "Te", "Cd", "Cd", "Cd", "Cd", "Cd", "Se", "Se", "Se", "Se", "Se", "Cd", "Cd", "Cd", "Cd", "Cd", "Te", "Te", "Te", "Te", "Te", "Cd", "Cd", "Cd", "Cd", "Cd", "Se", "Se", "Se", "Se", "Se", "Cd", "Cd", "Cd", "Cd", "Cd", "Te", "Te", "Te", "Te", "Te", "Cd", "Cd", "Cd", "Cd", "Cd", "Se", "Se", "Se", "Se", "Se", "Cd", "Cd", "Cd", "Cd", "Cd", "Te", "Te", "Te", "Te", "Te", "Cd", "Cd", "Cd", "Cd", "Cd", "Se", "Se", "Se", "Se", "Se", "Cd", "Cd", "Cd", "Cd", "Cd", "Te", "Te", "Te", "Te", "Te", "Cd", "Sn", "Sn", "Sn", "Sn", "Sn", "Sn", "Sn", "Sn", "Sn", "Sn", "Sn", "Sn", "Sn", "Sn", "Sn", "Sn", "Sn", "Sn", "Sn", "Sn", "Sn", "Sn", "Sn", "Sn", "Sn", "Sn", "Sn", "Sn", "Sn", "Sn", "Sn", "Sn", "Sn", "Sn", "Sn", "Sn", "Sn", "Sn", "Sn", "Sn", "Sn", "Sn", "Sn", "Sn"], "cartesian_positions_angstrom": [[-6.464, 7.864, -14.858], [-4.627, 3.973, -14.821], [-8.849, 10.193, -15.133], [1.733, 4.354, -14.772], [-2.439, 6.045, -14.998], [-0.755, 2.134, -14.913], [-11.264, 8.56, -14.412], [-4.297, 9.997, -14.958], [-6.768, 10.484, -12.873], [-11.586, 11.103, -12.828], [-2.187, 7.445, -12.433], [-6.778, 5.924, -12.609], [-9.138, 11.308, -11.049], [0.242, 6.724, -11.111], [-0.316, 2.264, -11.056], [-8.988, 6.788, -10.887], [-4.51, 6.707, -10.787], [0.005, 4.503, -9.355], [-0.027, 0.097, -9.302], [-9.043, 9.136, -9.255], [-4.426, 4.305, -9.226], [-4.521, 9.053, -9.167], [-11.291, 8.999, -7.807], [-6.716, 4.492, -7.79], [-6.797, 9.017, -7.776], [2.228, 4.5, -7.809], [-2.196, 4.494, -7.776], [-6.75, 11.252, -6.324], [-2.25, 6.751, -6.324], [-6.75, 6.751, -6.324], [-11.251, 11.252, -6.324], [-2.25, 2.25, -6.324], [-9.0, 6.751, -4.631], [0.0, 6.751, -4.631], [-4.5, 6.751, -4.631], [-9.0, 11.252, -4.631], [0.0, 2.25, -4.631], [-9.0, 9.002, -2.94], [-4.5, 4.501, -2.94], [-4.5, 9.002, -2.94], [0.0, 0.0, -2.94], [0.0, 4.501, -2.94], [-11.251, 9.002, -1.47], [-6.75, 4.501, -1.47], [-6.75, 9.002, -1.47], [2.25, 4.501, -1.47], [-2.25, 4.501, -1.47], [-6.75, 11.252, 0.0], [-2.25, 6.751, 0.0], [-6.75, 6.751, 0.0], [-11.251, 11.252, 0.0], [-2.25, 2.25, 0.0], [-9.0, 6.751, 1.693], [0.0, 6.751, 1.693], [-4.5, 6.751, 1.693], [-9.0, 11.252, 1.693], [0.0, 2.25, 1.693], [-9.0, 9.002, 3.384], [-4.5, 4.501, 3.384], [-4.5, 9.002, 3.384], [0.0, 0.0, 3.384], [0.0, 4.501, 3.384], [-11.251, 9.002, 4.854], [-6.75, 4.501, 4.854], [-6.75, 9.002, 4.854], [2.25, 4.501, 4.854], [-2.25, 4.501, 4.854], [-6.75, 11.252, 6.324], [-2.25, 6.751, 6.324], [-6.75, 6.751, 6.324], [-11.251, 11.252, 6.324], [-2.25, 2.25, 6.324], [-9.002, 6.755, 8.017], [0.004, 6.749, 8.027], [-4.497, 6.755, 8.02], [-9.003, 11.234, 8.018], [-0.0, 2.24, 8.024], [-13.49, 8.982, 9.705], [-9.028, 8.992, 9.726], [-4.478, 9.008, 9.713], [-0.012, 4.494, 9.717], [-4.468, 4.505, 9.719], [-6.755, 9.024, 11.153], [-6.727, 4.537, 11.172], [2.26, 4.441, 11.172], [-2.238, 4.506, 11.209], [-11.271, 8.964, 11.223], [-6.774, 6.796, 12.634], [-2.252, 6.802, 12.66], [-6.767, 11.206, 12.7], [-2.234, 2.2, 12.605], [-11.231, 11.221, 12.67], [-4.504, 6.918, 14.366], [-8.993, 6.749, 14.372], [0.038, 6.673, 14.328], [-9.027, 11.119, 14.448], [-0.021, 2.224, 14.39], [-3.884, 4.557, 15.789], [-3.169, 9.127, 16.055], [-0.861, 4.418, 16.283], [4.119, 4.439, 16.295], [-8.823, 8.914, 16.612], [-11.428, 8.906, 17.982], [-2.619, 6.525, 18.294], [1.55, 4.649, 17.984], [-4.971, 9.084, 18.365], [-7.032, 6.936, 18.248], [-4.876, 4.16, 18.45], [-1.125, 2.411, 18.569], [-8.549, 11.034, 18.703], [-8.545, 8.398, 20.414], [-6.197, 10.811, 20.477], [2.922, 3.322, 20.322], [-0.901, 5.039, 20.322], [-4.77, 6.61, 20.515], [0.853, 1.152, 20.368], [-3.304, 2.735, 20.498], [-2.665, 9.036, 20.436], [1.944, 5.062, 22.546], [-0.386, 2.94, 22.56], [-4.326, 4.464, 22.7], [-3.672, 10.716, 22.816], [-7.696, 12.452, 22.523], [-2.077, 6.744, 22.59], [-6.073, 8.557, 22.558], [-9.838, 10.1, 22.566], [-7.675, 9.802, 24.741], [-10.02, 7.564, 24.701], [4.12, 4.682, 24.673], [0.215, 6.451, 24.638], [-3.671, 8.13, 24.739], [1.856, 2.445, 24.568], [-2.013, 4.28, 24.723], [-5.888, 5.899, 24.875], [2.771, 6.373, 26.726], [0.525, 3.979, 26.75], [-3.369, 5.671, 26.982], [-7.179, 7.738, 26.922], [-11.226, 9.181, 27.001], [-1.19, 7.99, 26.849], [-4.71, 9.866, 27.056], [-9.054, 11.436, 26.926]]}}], "notes_on_the_results": {"notes": ["in cells 1, 2 and 3 the two interfaces together are rich in the semiconductor's anions, as the search could choose among a face's endings and add atoms; a real contact with fewer to draw on could have another barrier", "at electron barriers under 0.14 eV the Fermi level is inside r²SCAN's own conduction band, whose electrons may hold the barrier up", "the search could add or remove atoms at the chemical potentials given, as if from a reservoir, and the interface energy includes what that gained; had the two crystals been their only source, with pure elements left over or the alloy's proportions shifted, the same cells would give 0.61 J/m², or less if those elements reacted in turn", "along (001) this ordered alloy is a stack of pure planes, and the search tried only three of each face's four endings, so which parent compound's layer meets the contact, and a surplus of up to a plane, may come from that limit or from only a slight preference"]}, "run_times": ["structure search with the learned potential PET-MAD, 5 runs (106 to 142 atoms): 397 to 555 s each on 16 vCPUs (AMD EPYC, Intel Xeon).", "r²SCAN relaxation in our DFT code, 4 runs (106 to 142 atoms): 159 to 403 s each on 16 vCPUs (AMD EPYC, Intel Xeon).", "r²SCAN single point in our DFT code (107 atoms): 2,885 s on 16 vCPUs (Intel Xeon).", "r²SCAN single point in our DFT code, 2 runs (112 to 142 atoms): 113 to 133 s each on 60 vCPUs (Intel Xeon).", "r²SCAN single point in our DFT code (106 atoms): 107 s on 16 vCPUs (AMD EPYC)."]}